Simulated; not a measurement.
{"series": "K_ad in monolayer MoS₂", "what_changes": "the biaxial strain", "about": "These values are gathered from the members' own records, and the series may have further members that aren't given here. A pair of members is compared in the methods that have both. The methods disagree on it if two put it in opposite orders, each by more than any stated margin, and it's otherwise too close to tell if one is within that margin. Signs are counted likewise. A percentage is null where the mean size is within the margin. Agreement between methods doesn't show that they're right.", "quantities": [{"quantity": "the neutral defect's formation energy, with every element from its own phase, in eV", "methods_and_checks": ["Plane-wave DFT, of single defects or pairs in free-standing monolayers, in cells of 72 to 252 sites at Γ, with no spin–orbit coupling. Each charge's lowest shape and spin was searched for, and charged cells are corrected to a lone defect. HSE06, r²SCAN+rVV10 and rev-vdW-DF2 are relaxed on their own lattices. The screened hybrid, whose exact exchange follows the sheet's screening, is a single point on HSE06's structure. X_Y is X on a site of Y, v a vacancy, ad an adatom and i an interstitial. The levels missed their lab check, by about 15% of the gap against 12 that were measured on substrates, and ordered those no better than chance. HSE06's type of doping was right in 24 of 26 cases. No formation energy was checked against a measurement."], "members": [{"member": "-2%", "note": "In r²SCAN+rVV10 and rev-vdW-DF2 a carrier spreads over the cell, unlike in HSE06.", "HSE06": -0.51, "r²SCAN+rVV10": -0.87, "rev-vdW-DF2": -0.78}, {"member": "0%", "note": "A carrier spreads over the cell, so this value depends on the cell's size. In r²SCAN+rVV10 it moves by +0.22 eV from Γ to the zone's boundary.", "HSE06": -0.8, "r²SCAN+rVV10": -1.15, "rev-vdW-DF2": -0.9}, {"member": "+2%", "note": "A carrier spreads over the cell, so this value depends on the cell's size. In r²SCAN+rVV10 it moves by +0.25 eV from Γ to the zone's boundary.", "HSE06": -1.18, "r²SCAN+rVV10": -1.48, "rev-vdW-DF2": -1.22}, {"member": "+4%", "note": "A carrier spreads over the cell, so this value depends on the cell's size. In r²SCAN+rVV10 it moves by +0.25 eV from Γ to the zone's boundary.", "HSE06": -1.54, "r²SCAN+rVV10": -1.8, "rev-vdW-DF2": -1.52}], "agreement": {"margin": 0.1, "all methods": {"on_each_member's_sign": {"agree": 4, "disagree": 0}, "on_each_pair's_order": {"agree": 6, "disagree": 0}}, "r²SCAN+rVV10 against HSE06": {"on_each_member's_sign": {"agree": 4, "disagree": 0}, "on_each_pair's_order": {"agree": 6, "disagree": 0}, "mean_difference": -0.318, "mean_absolute_difference_as_percent_of_the_mean_size": 31.5, "mean_absolute_difference_in_changes_between_members_as_percent_of_their_mean_size": 10.1}, "rev-vdW-DF2 against HSE06": {"on_each_member's_sign": {"agree": 4, "disagree": 0}, "on_each_pair's_order": {"agree": 6, "disagree": 0}, "mean_difference": -0.0975, "mean_absolute_difference_as_percent_of_the_mean_size": 10.7, "mean_absolute_difference_in_changes_between_members_as_percent_of_their_mean_size": 26.8}}}, {"quantity": "the (+1/0) level, in eV above the middle of each method's own gap", "methods_and_checks": ["Plane-wave DFT, of single defects or pairs in free-standing monolayers, in cells of 72 to 252 sites at Γ, with no spin–orbit coupling. Each charge's lowest shape and spin was searched for, and charged cells are corrected to a lone defect. HSE06, r²SCAN+rVV10 and rev-vdW-DF2 are relaxed on their own lattices. The screened hybrid, whose exact exchange follows the sheet's screening, is a single point on HSE06's structure. X_Y is X on a site of Y, v a vacancy, ad an adatom and i an interstitial. The levels missed their lab check, by about 15% of the gap against 12 that were measured on substrates, and ordered those no better than chance. HSE06's type of doping was right in 24 of 26 cases. No formation energy was checked against a measurement."], "members": [{"member": "-2%", "note": "HSE06's gap is 2.50 eV. In r²SCAN+rVV10, rev-vdW-DF2 and r²SCAN+rVV10 with spin–orbit coupling a carrier spreads over the cell, unlike in HSE06.", "HSE06": 0.71, "screened hybrid": 0.7, "r²SCAN+rVV10": 0.6, "rev-vdW-DF2": 0.49}, {"member": "0%", "note": "HSE06's gap is 2.22 eV. A carrier spreads over the cell, so this is a shallow, band-like level whose depth is mostly set by the cell's size, above all in the screened hybrid. In r²SCAN+rVV10 it moves by +0.22 eV from Γ to the zone's boundary.", "HSE06": 0.67, "screened hybrid": 0.68, "r²SCAN+rVV10": 0.52, "rev-vdW-DF2": 0.52}, {"member": "+2%", "note": "HSE06's gap is 1.75 eV. A carrier spreads over the cell, so this is a shallow, band-like level whose depth is mostly set by the cell's size, above all in the screened hybrid. In r²SCAN+rVV10 it moves by +0.25 eV from Γ to the zone's boundary.", "HSE06": 0.44, "screened hybrid": 0.44, "r²SCAN+rVV10": 0.29, "rev-vdW-DF2": 0.32}, {"member": "+4%", "note": "HSE06's gap is 1.29 eV. A carrier spreads over the cell, so this is a shallow, band-like level whose depth is mostly set by the cell's size, above all in the screened hybrid. In r²SCAN+rVV10 it moves by +0.25 eV from Γ to the zone's boundary.", "HSE06": 0.21, "screened hybrid": 0.22, "r²SCAN+rVV10": 0.09, "rev-vdW-DF2": 0.12}], "agreement": {"margin": 0.1, "all methods": {"on_each_member's_sign": {"agree": 3, "disagree": 0, "too_close_to_tell": 1}, "on_each_pair's_order": {"agree": 5, "disagree": 0, "too_close_to_tell": 1}}, "screened hybrid against HSE06": {"on_each_member's_sign": {"agree": 4, "disagree": 0}, "on_each_pair's_order": {"agree": 5, "disagree": 0, "too_close_to_tell": 1}, "mean_difference": 0.0025, "mean_absolute_difference_as_percent_of_the_mean_size": 1.5, "mean_absolute_difference_in_changes_between_members_as_percent_of_their_mean_size": 4.0}, "r²SCAN+rVV10 against HSE06": {"on_each_member's_sign": {"agree": 3, "disagree": 0, "too_close_to_tell": 1}, "on_each_pair's_order": {"agree": 5, "disagree": 0, "too_close_to_tell": 1}, "mean_difference": -0.133, "mean_absolute_difference_as_percent_of_the_mean_size": 26.1, "mean_absolute_difference_in_changes_between_members_as_percent_of_their_mean_size": 8.7}, "rev-vdW-DF2 against HSE06": {"on_each_member's_sign": {"agree": 4, "disagree": 0}, "on_each_pair's_order": {"agree": 5, "disagree": 0, "too_close_to_tell": 1}, "mean_difference": -0.145, "mean_absolute_difference_as_percent_of_the_mean_size": 28.6, "mean_absolute_difference_in_changes_between_members_as_percent_of_their_mean_size": 24.3}}}]}